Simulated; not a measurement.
{"series": "Ions by the loss of F from SiF2Brₙ, in the gas", "what_changes": "the number of Br ligands, n", "about": "These values are gathered from the members' own records, and the series may have further members that aren't given here. A pair of members is compared in the methods that have both. The methods disagree on it if two put it in opposite orders, each by more than any stated margin, and it's otherwise too close to tell if one is within that margin. Signs are counted likewise. A percentage is null where the mean size is within the margin. Agreement between methods doesn't show that they're right.", "quantities": [{"quantity": "the threshold at 0 K of dissociative attachment, with the electron on what is lost, in eV", "methods_and_checks": ["A threshold is the least energy that an electron has to bring for the parts at rest, with no barrier or resonance calculated, and a negative one means that the step gives out energy. Single points in PySCF, in a triple-zeta basis with diffuse functions (quadruple zeta for CCSD(T)), on ωB97X-D3(BJ) structures, with a shared spin–orbit shift and, unless the value is vertical, zero-point energy. A member may never have been made. Each ion has the lowest form that any start reached. Other isomers weren't searched for, and may lie lower. Thresholds of attachment aren't checked against measurements."], "members": [{"member": "e⁻ + SiF2 → SiF + F⁻", "ωB97M-V": 3.33, "PBE0-D3(BJ)": 3.17, "r²SCAN-D4": 3.23, "B2GP-PLYP-D3(BJ)": 3.19, "CCSD(T)": 3.28}, {"member": "e⁻ + SiF2Br → SiFBr + F⁻", "ωB97M-V": 1.09, "PBE0-D3(BJ)": 1.38, "r²SCAN-D4": 1.57, "B2GP-PLYP-D3(BJ)": 1.26, "CCSD(T)": 1.25}, {"member": "e⁻ + SiF2Br2 → SiFBr2 + F⁻", "ωB97M-V": 3.3, "PBE0-D3(BJ)": 3.12, "r²SCAN-D4": 3.16, "B2GP-PLYP-D3(BJ)": 3.19, "CCSD(T)": 3.34}], "agreement": {"margin": 0.05, "all methods": {"on_each_member's_sign": {"agree": 3, "disagree": 0}, "on_each_pair's_order": {"agree": 2, "disagree": 1}}, "PBE0-D3(BJ) against ωB97M-V": {"on_each_member's_sign": {"agree": 3, "disagree": 0}, "on_each_pair's_order": {"agree": 2, "disagree": 0, "too_close_to_tell": 1}, "mean_difference": -0.0167, "mean_absolute_difference_as_percent_of_the_mean_size": 8.2, "mean_absolute_difference_in_changes_between_members_as_percent_of_their_mean_size": 21.0}, "r²SCAN-D4 against ωB97M-V": {"on_each_member's_sign": {"agree": 3, "disagree": 0}, "on_each_pair's_order": {"agree": 2, "disagree": 0, "too_close_to_tell": 1}, "mean_difference": 0.08, "mean_absolute_difference_as_percent_of_the_mean_size": 9.3, "mean_absolute_difference_in_changes_between_members_as_percent_of_their_mean_size": 27.7}, "B2GP-PLYP-D3(BJ) against ωB97M-V": {"on_each_member's_sign": {"agree": 3, "disagree": 0}, "on_each_pair's_order": {"agree": 2, "disagree": 0, "too_close_to_tell": 1}, "mean_difference": -0.0267, "mean_absolute_difference_as_percent_of_the_mean_size": 5.4, "mean_absolute_difference_in_changes_between_members_as_percent_of_their_mean_size": 13.8}, "CCSD(T) against ωB97M-V": {"on_each_member's_sign": {"agree": 3, "disagree": 0}, "on_each_pair's_order": {"agree": 2, "disagree": 0, "too_close_to_tell": 1}, "mean_difference": 0.05, "mean_absolute_difference_as_percent_of_the_mean_size": 3.2, "mean_absolute_difference_in_changes_between_members_as_percent_of_their_mean_size": 9.4}}}, {"quantity": "the threshold at 0 K of dissociative ionisation, in eV", "methods_and_checks": ["A threshold is the least energy that an electron has to bring for the parts at rest, with no barrier or resonance calculated, and a negative one means that the step gives out energy. Single points in PySCF, in a triple-zeta basis with diffuse functions (quadruple zeta for CCSD(T)), on ωB97X-D3(BJ) structures, with a shared spin–orbit shift and, unless the value is vertical, zero-point energy. A member may never have been made. Each ion has the lowest form that any start reached. Other isomers weren't searched for, and may lie lower. The check that follows covers only the members that are marked as within it. On 16 measured thresholds of dissociative ionisation (of halomethanes, three hydrides and three carbonyls), ωB97M-V is off by a mean of 0.25 eV (2.1%), which passes the limit of 3% that was set beforehand, as do its trends."], "members": [{"member": "e⁻ + SiF2 → SiF⁺ + F + 2 e⁻", "ωB97M-V": 13.83, "PBE0-D3(BJ)": 13.92, "r²SCAN-D4": 14.08, "B2GP-PLYP-D3(BJ)": 13.88, "CCSD(T)": 13.98}, {"member": "e⁻ + SiF2Br → SiFBr⁺ + F + 2 e⁻", "ωB97M-V": 14.3, "PBE0-D3(BJ)": 14.32, "r²SCAN-D4": 14.45, "B2GP-PLYP-D3(BJ)": 14.36, "CCSD(T)": 14.47}, {"member": "e⁻ + SiF2Br2 → SiFBr2⁺ + F + 2 e⁻", "ωB97M-V": 14.47, "PBE0-D3(BJ)": 14.35, "r²SCAN-D4": 14.48, "B2GP-PLYP-D3(BJ)": 14.43, "CCSD(T)": 14.57}], "agreement": {"margin": 0.05, "all methods": {"on_each_member's_sign": {"agree": 3, "disagree": 0}, "on_each_pair's_order": {"agree": 2, "disagree": 0, "too_close_to_tell": 1}}, "PBE0-D3(BJ) against ωB97M-V": {"on_each_member's_sign": {"agree": 3, "disagree": 0}, "on_each_pair's_order": {"agree": 2, "disagree": 0, "too_close_to_tell": 1}, "mean_difference": -0.00333, "mean_absolute_difference_as_percent_of_the_mean_size": 0.5, "mean_absolute_difference_in_changes_between_members_as_percent_of_their_mean_size": 32.8}, "r²SCAN-D4 against ωB97M-V": {"on_each_member's_sign": {"agree": 3, "disagree": 0}, "on_each_pair's_order": {"agree": 2, "disagree": 0, "too_close_to_tell": 1}, "mean_difference": 0.137, "mean_absolute_difference_as_percent_of_the_mean_size": 1.0, "mean_absolute_difference_in_changes_between_members_as_percent_of_their_mean_size": 37.5}, "B2GP-PLYP-D3(BJ) against ωB97M-V": {"on_each_member's_sign": {"agree": 3, "disagree": 0}, "on_each_pair's_order": {"agree": 3, "disagree": 0}, "mean_difference": 0.0233, "mean_absolute_difference_as_percent_of_the_mean_size": 0.4, "mean_absolute_difference_in_changes_between_members_as_percent_of_their_mean_size": 15.6}, "CCSD(T) against ωB97M-V": {"on_each_member's_sign": {"agree": 3, "disagree": 0}, "on_each_pair's_order": {"agree": 3, "disagree": 0}, "mean_difference": 0.14, "mean_absolute_difference_as_percent_of_the_mean_size": 1.0, "mean_absolute_difference_in_changes_between_members_as_percent_of_their_mean_size": 10.9}}}, {"quantity": "the threshold at 0 K of dissociative attachment, with the electron on what remains, in eV", "methods_and_checks": ["A threshold is the least energy that an electron has to bring for the parts at rest, with no barrier or resonance calculated, and a negative one means that the step gives out energy. Single points in PySCF, in a triple-zeta basis with diffuse functions (quadruple zeta for CCSD(T)), on ωB97X-D3(BJ) structures, with a shared spin–orbit shift and, unless the value is vertical, zero-point energy. A member may never have been made. Each ion has the lowest form that any start reached. Other isomers weren't searched for, and may lie lower. Thresholds of attachment aren't checked against measurements."], "members": [{"member": "e⁻ + SiF2 → SiF⁻ + F", "ωB97M-V": 5.92, "PBE0-D3(BJ)": 5.44, "r²SCAN-D4": 5.49, "B2GP-PLYP-D3(BJ)": 5.78, "CCSD(T)": 5.79}, {"member": "e⁻ + SiF2Br → SiFBr⁻ + F", "ωB97M-V": 3.59, "PBE0-D3(BJ)": 3.54, "r²SCAN-D4": 3.76, "B2GP-PLYP-D3(BJ)": 3.7, "CCSD(T)": 3.68}, {"member": "e⁻ + SiF2Br2 → SiFBr2⁻ + F", "ωB97M-V": 3.56, "PBE0-D3(BJ)": 3.49, "r²SCAN-D4": 3.69, "B2GP-PLYP-D3(BJ)": 3.64, "CCSD(T)": 3.71}], "agreement": {"margin": 0.05, "all methods": {"on_each_member's_sign": {"agree": 3, "disagree": 0}, "on_each_pair's_order": {"agree": 2, "disagree": 0, "too_close_to_tell": 1}}, "PBE0-D3(BJ) against ωB97M-V": {"on_each_member's_sign": {"agree": 3, "disagree": 0}, "on_each_pair's_order": {"agree": 2, "disagree": 0, "too_close_to_tell": 1}, "mean_difference": -0.2, "mean_absolute_difference_as_percent_of_the_mean_size": 4.6, "mean_absolute_difference_in_changes_between_members_as_percent_of_their_mean_size": 18.2}, "r²SCAN-D4 against ωB97M-V": {"on_each_member's_sign": {"agree": 3, "disagree": 0}, "on_each_pair's_order": {"agree": 2, "disagree": 0, "too_close_to_tell": 1}, "mean_difference": -0.0433, "mean_absolute_difference_as_percent_of_the_mean_size": 5.6, "mean_absolute_difference_in_changes_between_members_as_percent_of_their_mean_size": 25.4}, "B2GP-PLYP-D3(BJ) against ωB97M-V": {"on_each_member's_sign": {"agree": 3, "disagree": 0}, "on_each_pair's_order": {"agree": 2, "disagree": 0, "too_close_to_tell": 1}, "mean_difference": 0.0167, "mean_absolute_difference_as_percent_of_the_mean_size": 2.5, "mean_absolute_difference_in_changes_between_members_as_percent_of_their_mean_size": 10.6}, "CCSD(T) against ωB97M-V": {"on_each_member's_sign": {"agree": 3, "disagree": 0}, "on_each_pair's_order": {"agree": 2, "disagree": 0, "too_close_to_tell": 1}, "mean_difference": 0.0367, "mean_absolute_difference_as_percent_of_the_mean_size": 2.8, "mean_absolute_difference_in_changes_between_members_as_percent_of_their_mean_size": 11.9}}}]}